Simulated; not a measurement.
{"material": "I4₁md TaAs(101) on P2₁/m MoTe₂(001)", "family": "joints between two conductors", "design": {"substrate": "MoTe2 P2_1/m", "film": "TaAs", "fit": 1}, "method": "One abrupt interface between two stoichiometric slabs in vacuum, at 0 K, with the film strained to the substrate. Indices are on the axes of each space group's standard setting. Each crystal was relaxed beforehand in r²SCAN+rVV10 in VASP. The learned potential PET-MAD ranked its faces and endings, and with D3 chose the arrangement, and but for magnetic metals and some other magnets set the film's thinning and inner displacements and each slab's far face, which DFT holds as they are. r²SCAN+rVV10 in our DFT code (PAW, 480 eV, dipole correction) relaxed up to 6 Å on each side of the interface, and the same atoms of each slab alone, for up to three pairs of endings. The values are those of the pair with the highest work of separation less the cost of its two cuts, which is the potential's less what the bare slabs gain in DFT.", "check_against_measurements": {"summary": "The works were compared with published values for 30 pairs. The 6 pairs of solid elements, whose values rest on estimated surface energies, were 0.27 J/m² off (root mean square), but the 24 of a metal on a carbide, nitride or boride, mostly measured as liquid drops and then raised by 28% (the median by which the solid metals' calculated surface energies exceed their liquids' measured surface tensions), were 1.3 J/m² too high on average, and their differences hardly beat predicting none (1.15 against 1.26 J/m²). The work functions of 41 faces, nearly all of elements, were 0.31 eV off, and 0.11 eV too low on average. Works between other compounds, and the distance, are unchecked. About a fifth of the library was added after this comparison: most of its magnets, ordered alloys and semimetals, every crystal of over 24 atoms, and those with Pr, Nd or a noble gas.", "properties": {"work of separation": {"bar": "missed, with an error in a change of 1.18 J/m², against a bar of 0.45 and 1.44 for predicting no change", "least_change_taken_as_resolved": "1.45 J/m²"}, "contact potential": {"bar": "missed, with an error in a change of 0.41 eV, against a bar of 0.30 and 0.82 for predicting no change", "least_change_taken_as_resolved": "0.45 eV"}}}, "warnings": ["Nothing tests how far the two crystals would react in time, or whether this interface could be grown. Other faces, endings or oxygen contents can give very different values."], "caution": "Some of these results are doubtful; see the notes after them.", "substrate": {"formula": "MoTe2", "space_group": "P2_1/m", "lattice_lengths_A": [6.331, 3.497, 14.167], "face": "(001)", "cells_in_the_ending": 1, "outer_planes_before_relaxing": "Te, Te at 0.6 Å, Mo₂ at 2.1 Å", "on_the_relaxed_bare_face": "each element's outermost atom lies at a depth of 0.0 Å for Te and 1.9 Å for Mo", "bare_work_function_eV": 4.77}, "film": {"formula": "TaAs", "space_group": "I4_1md", "lattice_lengths_A": [3.437, 3.437, 11.67], "face": "(101)", "cells_in_the_ending": 1, "outer_planes_before_relaxing": "As, Ta at 0.6 Å, Ta at 1.4 Å, As at 2.5 Å", "on_the_relaxed_bare_face": "each element's outermost atom lies at a depth of 0.0 Å for As and 1.0 Å for Ta", "note": "The lattice lengths are the unstrained crystal's, and the bare levels the strained film's.", "bare_work_function_eV": 4.48}, "fit": "2 cells of TaAs(101) on 2 of MoTe₂(001), with [010] along [010], in 44.3 Å² and 56 atoms; the film is strained by +4.1% and +1.7% in the plane and −1.6% along its normal", "values": {"work_of_separation_J_per_m2": 0.97, "shortest_distance_across_A": 2.7, "contact_potential_eV": -0.3}, "standard_errors": {"work_of_separation_J_per_m2": 0.02, "contact_potential_eV": 0.01}, "definitions": {"work_of_separation_J_per_m2": "The energy to part the interface into two relaxed slabs, with the film still strained.", "shortest_distance_across_A": "The shortest distance between an atom of the substrate and one of the film.", "contact_potential_eV": "The film's work function less the substrate's, on the bare faces that join.", "standard_errors": "Rough allowances for tied endings, a field in a slab, charge in r²SCAN's bands or a semimetal's gap on the k-mesh. They aren't statistical, and leave out the method's own error."}, "search": ["the learned potential PET-MAD, with D3's dispersion, relaxed 64 placings of 4 pairs of endings, and has a work of separation of 1.12 J/m² for this one", "MoTe₂ ends, before relaxing and in one cell of its face, in Te, Te at 0.6 Å, Mo₂ at 2.1 Å", "TaAs ends, before relaxing and in one cell of its face, in As, Ta at 0.6 Å, Ta at 1.4 Å, As at 2.5 Å"], "other_endings": ["in the same DFT with MoTe₂ ending in another arrangement of the same planes, which ranks 0.03 J/m² behind: contact potential −0.27 eV and work of separation 0.93 J/m², with a bare work function of 4.75 eV for MoTe₂ and As–Te nearest across (its joined cell's furthest atom, of Te, moved 0.51 Å)", "in the same DFT with TaAs ending in As, As at 0.8 Å, Ta at 1.4 Å, Ta at 2.2 Å, which ranks 0.68 J/m² behind: contact potential +0.63 eV and work of separation 0.50 J/m², with a bare work function of 5.41 eV for TaAs and As–Te nearest across (its joined cell's furthest atom, of Te, moved 0.31 Å)", "another pair of endings ties with the first, in this ranking or in the potential's alone, so its values could have come first"], "bonding": "shortest distance across 2.70 Å (As–Te, the film's atom first); contacts within 1.17 times their covalent radii and 0.7 Å of both atoms' shortest: As–Te 2.3 per nm² at 2.70 Å, Ta–Te 11.3 per nm² at 2.76–3.12 Å", "structure": {"cell_A": [[3.497, 0.0, 0.0], [0.0, 12.662, 0.0], [0.0, 0.0, 38.4]], "symbols": "Te Te Mo Mo Te Te Te Te Mo Mo Te Te Te Te Mo Mo Te Te Te Te Mo Mo Te Te As Ta Ta As As Ta Ta As As Ta Ta As As Ta Ta As As Ta Ta As As Ta Ta As As Ta Ta As As Ta Ta As", "substrate_atoms": 24, "positions_from_the_learned_potential_A": [[0.88, 5.04, 6.7], [2.63, 1.9, 7.27], [2.63, 4.38, 8.65], [0.87, 0.33, 8.85], [0.88, 2.8, 10.2], [2.62, 6.0, 10.8], [2.63, 3.36, 13.66], [0.89, 6.74, 14.21], [0.89, 4.17, 15.54], [2.63, 1.81, 15.89], [2.63, 5.79, 16.85], [0.88, 2.66, 17.78], [0.88, 11.37, 6.7], [2.63, 8.23, 7.27], [2.63, 10.71, 8.65], [0.87, 6.66, 8.85], [0.88, 9.13, 10.2], [2.62, 12.33, 10.8], [2.63, 9.78, 13.63], [0.88, 0.27, 14.31], [0.88, 10.38, 15.59], [2.64, 8.25, 15.84], [2.63, 11.89, 17.11], [0.87, 8.81, 18.19], [0.87, 0.02, 31.7], [2.63, 4.24, 30.41], [2.63, 0.51, 29.78], [0.88, 2.54, 29.33], [0.88, 11.83, 28.3], [2.63, 3.03, 27.35], [2.63, 12.3, 26.44], [0.88, 1.58, 26.0], [0.88, 10.81, 25.14], [2.62, 2.01, 24.15], [2.63, 11.26, 23.2], [0.88, 0.55, 22.84], [2.63, 3.46, 22.02], [2.63, 1.05, 20.99], [0.88, 3.89, 20.25], [0.88, 12.41, 19.66], [2.62, 6.35, 31.7], [0.88, 10.57, 30.41], [0.88, 6.84, 29.78], [2.63, 8.87, 29.33], [2.62, 5.5, 28.3], [0.88, 9.36, 27.35], [0.88, 5.97, 26.44], [2.63, 7.91, 26.0], [2.62, 4.48, 25.14], [0.88, 8.37, 24.03], [0.88, 4.99, 23.26], [2.62, 6.91, 22.67], [0.88, 9.8, 21.78], [0.88, 7.33, 20.73], [2.63, 10.49, 19.9], [2.62, 5.72, 19.57]], "relaxed_positions_A": [[0.88, 5.04, 6.7], [2.63, 1.9, 7.27], [2.63, 4.38, 8.65], [0.87, 0.33, 8.85], [0.88, 2.8, 10.2], [2.62, 6.0, 10.8], [2.63, 3.37, 13.69], [0.88, 6.72, 14.28], [0.88, 4.12, 15.59], [2.63, 1.8, 15.89], [2.63, 5.75, 16.93], [0.88, 2.59, 17.79], [0.88, 11.37, 6.7], [2.63, 8.23, 7.27], [2.63, 10.71, 8.65], [0.87, 6.66, 8.85], [0.88, 9.13, 10.2], [2.62, 12.33, 10.8], [2.63, 9.79, 13.73], [0.88, 0.25, 14.37], [0.88, 10.37, 15.7], [2.63, 8.2, 15.91], [2.63, 11.89, 17.19], [0.88, 8.86, 18.2], [0.87, -0.01, 31.72], [2.63, 4.21, 30.43], [2.63, 0.48, 29.8], [0.88, 2.51, 29.36], [0.88, 11.8, 28.32], [2.63, 3.0, 27.37], [2.63, 12.27, 26.46], [0.88, 1.55, 26.02], [0.88, 10.78, 25.16], [2.63, 1.99, 24.16], [2.63, 11.22, 23.23], [0.88, 0.52, 22.85], [2.63, 3.48, 22.05], [2.63, 1.09, 21.03], [0.88, 3.86, 20.25], [0.88, 12.46, 19.65], [2.62, 6.32, 31.72], [0.88, 10.54, 30.43], [0.88, 6.81, 29.8], [2.63, 8.84, 29.36], [2.63, 5.47, 28.32], [0.88, 9.33, 27.37], [0.88, 5.94, 26.46], [2.63, 7.88, 26.02], [2.63, 4.45, 25.16], [0.88, 8.36, 24.06], [0.88, 5.0, 23.3], [2.63, 6.91, 22.71], [0.88, 9.78, 21.82], [0.88, 7.31, 20.77], [2.63, 10.54, 20.0], [2.63, 5.7, 19.63]], "largest_force_eV_per_A": 0.021}, "notes_on_the_results": {"warnings": ["MoTe₂ has few states at its Fermi level, which its faces, strain or doping can therefore move, and it's calculated without spin–orbit coupling.", "TaAs has few states at its Fermi level, which its faces, strain or doping can therefore move, and it's calculated without spin–orbit coupling."]}, "run_times": ["structure search with the learned potential PET-MAD and D3 (56 atoms): 149 s on 16 vCPUs (AMD EPYC).", "r²SCAN+rVV10 relaxation of a slab in our DFT code, 7 runs (24 to 56 atoms): 40 to 250 s each on 16 vCPUs (AMD EPYC).", "r²SCAN+rVV10 single point of a slab in our DFT code, 3 runs (56 atoms): 104 to 343 s each on 60 vCPUs (AMD EPYC, Intel Xeon).", "r²SCAN+rVV10 single point of a slab in our DFT code, 4 runs (24 to 32 atoms): 73 to 124 s each on 16 vCPUs (AMD EPYC)."]}